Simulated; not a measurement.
{"formula": "SrAlGeF", "space_group": "P4/nmm", "property": "optical response and colour of a metal", "method": {"name": "r²SCAN", "program": "dft", "known_error": "In our tests on 21 metals, its reflectance near 633 nm missed the measured one by 4 percentage points in the median, but by 19 to 28 in copper, TiN and AuAl₂, and in an earlier test by 38 in VN."}, "notes": ["The spectrum is that of independent particles, without local fields or spin–orbit coupling. The free electrons' damping isn't calculated, but taken as 0.1 eV. The transitions between bands are smeared by 0.1 eV, and their lifetimes, which would smooth peaks and dips, are left out.", "A reflectance is a flat surface's at normal incidence, and the colour is that of its mirror reflection in daylight. They and ε are means over polarisations. The film is free-standing and has that mean ε, and the sunlight is AM1.5G. The sphere is far smaller than the wavelength, and a value for a range is a mean over photon energy."], "caution": "Some of these results are doubtful; see the notes after them.", "structure": {"origin_choice": 2, "cell": {"a": 4.107, "c": 9.396}, "sites": [["Sr", "2c", 0.25, 0.25, 0.3519], ["Al", "2a", 0.75, 0.25, 0], ["Ge", "2c", 0.25, 0.25, 0.8327], ["F", "2b", 0.75, 0.25, 0.5]], "relaxed_in": "r²SCAN", "starting_structure": "a calculated one, made by putting other elements into a structure from the Materials Project or the Crystallography Open Database and relaxing it with the learned potential PET-OMat"}, "values": {"unscreened_plasma_energy_of_free_electrons_eV": null, "polarisation_of_plasmon_and_onset": "none, as they are those of the mean ε", "lowest_plasmon_eV": null, "interband_onset_eV": 0.38, "reflectance_percent": {"450 nm": 44, "550 nm": 35, "633 nm": 32, "650 nm": 32}, "permittivity_at_633_nm": {"ε1": 13, "ε2": 1.3}, "interband_ε2": {"0.5 eV": 1.2, "0.75 eV": 0.04, "1 eV": 0.12, "1.25 eV": 0.56, "1.5 eV": 1.3, "2 eV": 1.4, "3 eV": 23, "5 eV": 8.9}, "colour_CIELAB": {"L*": 66, "a*": 2, "b*": -11, "C*": 11}, "sunlight_absorbed_by_an_opaque_piece_percent": 67, "daylight_through_a_10_nm_film_percent": 55, "width_of_hyperbolic_range_eV": 0.0, "absorption_of_a_small_sphere_in_water_um2_per_um3": {"400 to 700 nm": 2.0, "700 to 1350 nm": 0.48}, "mean_interband_ε2_from_800_to_2500_nm": 0.45}, "ground_state": {"method": "r²SCAN", "program": "dft", "energy_above_hull_meV_per_atom": 0, "magnetic_order": "none"}, "notes_on_the_results": {"notes": ["In this method it is a semimetal, whose few free carriers depend on how the Fermi level is smeared. Their plasma energy comes out about 0.9 eV (1.1 across c and 0.1 along c), which is too rough to count as a value, and the plasmon gets none either.", "Up to 8 eV, the mean ε₂ of the transitions between bands has local peaks of 25 at 3.0 eV and 28 at 4.3 eV. It first reaches 1 at 0.38 eV.", "At 633 nm, depending on the polarisation, it reflects 35% across c and 26% along c, a contrast of 9 points.", "The absorption of a small sphere of it in water has no strong, clear peak between 0.5 and 5 eV, but rises to 47 μm² per μm³ by 5 eV. The sphere's plasmon needs ε₁ near −3.5 and a small ε₂.", "From 3.76 eV to 4.39 eV, ε₁ is negative for one polarisation and positive for another. But to count as hyperbolic it has to be larger in size than ε₂ in both, and no such range is 0.05 eV wide. Within that stretch it comes nearest at 4.25 eV, where ε is −8.7 + 14i across c and 30 + 48i along c.", "The remaining notes are on the crystal's structure and ground state.", "The ground state's bands, in r²SCAN, touch or overlap only slightly, and that functional can close a real gap."]}, "run_times": {"this_property": ["r²SCAN single point with independent-particle optics (8 atoms, 384 k-points, 56 empty bands): 14 min on 4 vCPUs (AMD EPYC)."]}}